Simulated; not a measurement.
{"title": "PH₂* → PH* + H*, at two bonded surface atoms (Si–PH₂ and bare C) on otherwise H-covered 4H-SiC(11-20)", "sort": "decomposition of an adsorbed fragment", "process": "epitaxy on 4H-SiC from the vapour, or its doping, pretreatment or contamination", "equation": "PH₂* → PH* + H*", "surface": "H-covered 4H-SiC(11-20): the unreconstructed a-plane. Each dangling bond bears H, except at the reacting site. The site is two bonded surface atoms (Si and C), of which the first bears PH₂ and the second nothing. What it costs to uncover a site isn't counted. In the equation, * marks a group on the surface.", "series": [{"series": "decomposition of an adsorbed fragment, as the reaction changes (crystal: 4H-SiC; face: (11-20); cover of the other sites: H; site: two bonded surface atoms; other atom's group: nothing)", "what_changes": "the reaction", "here": "PH₂* → PH* + H*, at two bonded surface atoms (Si–PH₂ and bare C)"}, {"series": "decomposition of an adsorbed fragment, as the face changes (reaction: PH₂* → PH* + H*; crystal: 4H-SiC; cover of the other sites: H; other atom's group: nothing)", "what_changes": "the face", "here": "(11-20), at two bonded surface atoms (Si–PH₂ and bare C)"}], "method": {"slab": "The slab has 5 atomic layers, and was built at the bulk's r²SCAN+rVV10 lattice constants. Its lowest layer is held, as is the underside's ending of H. The top's reconstruction and cover were chosen, and weren't tested against others. For this record DFT relaxed all but the 32 held atoms of the slab's 113 (Si₄₀PC₄₀H₃₂), in a periodic cell of 10.65 by 10.07 Å at 90° (1.07 nm²) that is 22.5 Å high.", "dft": "Plane-wave PAW DFT in our DFT code, with a cutoff of 510 eV (around which the plane waves fade out), a 2×2 mesh of k-points shifted from Γ by 0.5 and 0.5 of a step, Gaussian smearing of 0.02 eV and a dipole correction. Structures were converged on r²SCAN+rVV10's own forces, to 0.03 eV/Å unless a doubt says otherwise, by our optimiser, in which a learned potential only chooses the next point. Each energy is then a single point with a search for lower electronic states, magnetic ones included. The values in HSE06-D3(BJ), rev-vdW-DF2, RPBE and ωB97M-V are such single points on r²SCAN+rVV10's structures, and not those methods' own minima or saddles. RPBE has no dispersion term, so can put a state that dispersion binds, as it does a large adsorbed molecule, far too high. The values on a finer k-mesh are single points on the same structures. VASP 6.6.1 repeated r²SCAN+rVV10's single points, with its own PAW datasets and a cutoff of 600 eV.", "search": "Paths were searched with the potential PET-MAD (PET-MAD-S 1.6, learned from r²SCAN without spin), with D3(BJ) added. From 1 choice of reacting atoms it relaxed 95 poses with the bonds half made, tried to climb from 1 of them to saddles, and drove the bonds from 10 other starts, and found 11 paths, repeats included. One of the lowest paths was then tried in DFT. Each saddle has a negative curvature in DFT, and was followed down on both sides. A lower path, or another reaction altogether, may exist.", "clusters": "A value “on a cluster” is the slab's in ωB97M-V, plus the named method's less ωB97M-V's on CH10PSi3, which is cut from each structure around the reacting atoms, with H on its 7 cut bonds. A gas is its own cluster. Those runs are our DFT code's, all-electron and scalar-relativistic, with the functionals in x2c-TZVPPall with added diffuse functions, and with no counterpoise correction. CCSD(T) is on restricted Hartree–Fock orbitals, with a frozen core and frozen natural orbitals, in x2c-TZVPPall, and MP2 adds the step to x2c-QZVPPall with diffuse functions, without extrapolating. Whatever the cluster leaves out, such as most of a molecule's binding by dispersion, stays the hybrid's. As a test of the cut, the change from r²SCAN+rVV10 to ωB97M-V in the barrier differs by 0.02 eV between cluster and slab, or 2% of that value.", "zero_point_terms": "They are harmonic, from the vibrations of 8 atoms at and around the reacting bonds, with all the others held. Each is for r²SCAN+rVV10's own states, and needn't suit a method whose value is between others."}, "known_errors": ["This sort of step missed our check against measurements. Against a barrier that we estimated from the measured lifetime of SiH₃ on Si(001) and an assumed prefactor, with zero-point terms added and the lowest of our mechanisms, r²SCAN+rVV10 was 0.34 eV too low (36% of its size). On the same structures the error was 0.34 eV (37%) in HSE06-D3(BJ), 0.53 eV (56%) in rev-vdW-DF2, 0.40 eV (43%) in RPBE.", "In 94 random steps of this kind, a second search with two to four times the tries found a path more than 0.1 eV lower, or one with no barrier, in 6, where barriers averaged 1.0 eV. Six slower ones hadn't ended, and neither search can find a mechanism that wasn't among its routes.", "On our structures, mostly of non-metals, VASP's single points repeated 133 of r²SCAN+rVV10's barriers to 0.008 eV on average (1% of their mean size), and 159 reaction energies to 0.012 eV (1%). A finer k-mesh moved such values by under 0.01 eV on average (under 1%), and by 0.17 eV at most.", "Energies are electronic ones, extrapolated to no smearing, with no zero-point, thermal or entropy terms and no spin–orbit coupling. They hold for this slab and coverage, and the slab's size wasn't varied for this case."], "reacting_bonds": {"site_and_mechanism": "the group's H moves to a surface C atom that is bonded to its site", "bonds_to_form": ["H112–C8"], "bonds_to_break": ["P111–H112"]}, "outcome": "One saddle was found on the path.", "values": [{"quantity": "barrier", "definition": "The energy of the saddle less that of the surface before the step.", "eV": {"r²SCAN+rVV10": 1.02, "CCSD(T) on a cluster": 1.07, "HSE06-D3(BJ)": 1.01, "rev-vdW-DF2": 0.91, "RPBE": 0.95, "ωB97M-V": 1.12, "r²SCAN+rVV10 on a finer k-mesh": 1.02, "r²SCAN+rVV10 in VASP": 1.02}, "agreement": "The slab's 4 methods with dispersion span 0.21 eV, or 21% of r²SCAN+rVV10's value.", "zero_point_term_to_add_eV": {"r²SCAN+rVV10": -0.1}}, {"quantity": "reverse barrier", "definition": "The energy of the saddle less that of the path's end.", "eV": {"r²SCAN+rVV10": 1.84, "CCSD(T) on a cluster": 2.02, "HSE06-D3(BJ)": 1.91, "rev-vdW-DF2": 1.73, "RPBE": 1.72, "ωB97M-V": 2.05, "r²SCAN+rVV10 on a finer k-mesh": 1.84, "r²SCAN+rVV10 in VASP": 1.83}, "agreement": "The slab's 4 methods with dispersion span 0.32 eV, or 17% of r²SCAN+rVV10's value.", "zero_point_term_to_add_eV": {"r²SCAN+rVV10": -0.14}}, {"quantity": "reaction energy", "definition": "The energy of the path's end less that of the surface before the step. It's negative where the step releases energy. The product is the minimum in which this path ends, and may not be the lowest.", "eV": {"r²SCAN+rVV10": -0.82, "CCSD(T) on a cluster": -0.95, "HSE06-D3(BJ)": -0.9, "rev-vdW-DF2": -0.82, "RPBE": -0.77, "ωB97M-V": -0.93, "r²SCAN+rVV10 on a finer k-mesh": -0.82, "r²SCAN+rVV10 in VASP": -0.81}, "agreement": "The slab's 4 methods with dispersion agree on the sign, and span 0.11 eV, or 13% of r²SCAN+rVV10's value. RPBE, without dispersion, has the same sign as r²SCAN+rVV10.", "zero_point_term_to_add_eV": {"r²SCAN+rVV10": 0.05}}], "rate_constants": {"about": "log₁₀ of rates in s⁻¹ over one saddle at one site, by harmonic transition-state theory. Each takes its method's energies, and r²SCAN+rVV10's quantum vibrations of the atoms that the zero-point terms cover, with those under 50 cm⁻¹ raised to that. The spread is that of the methods with dispersion. It isn't the whole error, since tunnelling, other paths, anharmonic motion and the other atoms' entropy are left out. None is given where a barrier is too low for the theory, or from a molecule that the method binds by under 3kT. They haven't been checked against measurements, and aren't rates of growth or etching.", "tables": [{"of": "From the surface before the step over the saddle.", "rates": [{"celsius": 1100, "log10_per_second": {"r²SCAN+rVV10": 9.5, "CCSD(T) on a cluster": 9.3, "HSE06-D3(BJ)": 9.5, "rev-vdW-DF2": 9.8, "RPBE": 9.7, "ωB97M-V": 9.1}, "spread_in_decades": 0.7}, {"celsius": 1350, "log10_per_second": {"r²SCAN+rVV10": 10.0, "CCSD(T) on a cluster": 9.9, "HSE06-D3(BJ)": 10.0, "rev-vdW-DF2": 10.3, "RPBE": 10.2, "ωB97M-V": 9.7}, "spread_in_decades": 0.6}, {"celsius": 1600, "log10_per_second": {"r²SCAN+rVV10": 10.4, "CCSD(T) on a cluster": 10.3, "HSE06-D3(BJ)": 10.5, "rev-vdW-DF2": 10.7, "RPBE": 10.6, "ωB97M-V": 10.2}, "spread_in_decades": 0.5}]}, {"of": "Backwards from the path's end over the saddle.", "rates": [{"celsius": 1100, "log10_per_second": {"r²SCAN+rVV10": 6.8, "CCSD(T) on a cluster": 6.1, "HSE06-D3(BJ)": 6.5, "rev-vdW-DF2": 7.2, "RPBE": 7.2, "ωB97M-V": 6.0}, "spread_in_decades": 1.2}, {"celsius": 1350, "log10_per_second": {"r²SCAN+rVV10": 7.8, "CCSD(T) on a cluster": 7.2, "HSE06-D3(BJ)": 7.6, "rev-vdW-DF2": 8.1, "RPBE": 8.1, "ωB97M-V": 7.1}, "spread_in_decades": 1.0}, {"celsius": 1600, "log10_per_second": {"r²SCAN+rVV10": 8.5, "CCSD(T) on a cluster": 8.0, "HSE06-D3(BJ)": 8.3, "rev-vdW-DF2": 8.8, "RPBE": 8.8, "ωB97M-V": 7.9}, "spread_in_decades": 0.9}]}]}, "states": {"about": "All of these are r²SCAN+rVV10's, unless a key names another method. An atom's number is its place in the cell, and a bonded neighbour is any atom within about 1.3 times the sum of the covalent radii, which at a saddle can be a mere contact. Energies count from the surface before the step, with any arriving gas far away. An imaginary wavenumber is from DFT's curvature along a direction that the optimiser's model gave, so its size is a lower limit. Stiff vibrations are the harmonic ones above 1300 cm⁻¹, of the atoms around the reacting bonds alone. Atoms' moments are Hirshfeld's. A slab's gap and edges are those of the whole thin slab at its k-points, surface states and underside included, so they aren't the material's own. Those points omit Γ, so they can overstate even the slab's gap, and serve only to compare states. The dipole is the whole cell's, and is positive where its positive end is on top.", "in_order": [{"state": "the surface before the step", "is": "a minimum", "energy_eV": 0.0, "lengths_Å": {"H112–C8": 3.24, "P111–H112": 1.42}, "stiff_vibrations_per_cm": [2160, 2371, 2390], "bonded_neighbours_Å": {"C8": "Si9 1.84, Si6 1.84, Si26 1.85", "P111": "H112 1.42, H113 1.42, Si9 2.28", "H112": "P111 1.42"}, "bader_charges_e": {"C8": -2.29, "P111": 0.43, "H112": -0.5}, "moments_muB": {"cell": 1.0, "C8": 0.59}, "gap_eV": {"r²SCAN+rVV10": 1.78, "HSE06-D3(BJ)": 2.46}, "band_edges_from_the_vacuum_eV": {"r²SCAN+rVV10": {"highest_filled": -5.64, "lowest_empty": -3.86}, "HSE06-D3(BJ)": {"highest_filled": -6.03, "lowest_empty": -3.56}}, "dipole_e_Å": -0.09}, {"state": "the path's start", "is": "a minimum", "energy_eV": -0.01, "lengths_Å": {"H112–C8": 3.16, "P111–H112": 1.42}}, {"state": "the saddle", "is": "a saddle", "energy_eV": 1.02, "lengths_Å": {"H112–C8": 1.55, "P111–H112": 1.67}, "angles_deg": {"P111–H112–C8": 123}, "imaginary_wavenumber_per_cm": 1636, "stiff_vibrations_per_cm": [2171, 2365], "bonded_neighbours_Å": {"C8": "Si9 1.84, Si6 1.85, Si26 1.86", "P111": "H113 1.42, H112 1.67, Si9 2.28", "H112": "P111 1.67"}, "bader_charges_e": {"C8": -2.29, "P111": 0.03, "H112": 0.0}, "moments_muB": {"cell": 1.0, "P111": 0.39, "C8": 0.36}, "gap_eV": {"r²SCAN+rVV10": 1.45, "HSE06-D3(BJ)": 2.05}, "dipole_e_Å": -0.13}, {"state": "the path's end", "is": "a minimum", "energy_eV": -0.82, "lengths_Å": {"H112–C8": 1.1, "P111–H112": 3.34}, "stiff_vibrations_per_cm": [2140, 2340, 3022], "bonded_neighbours_Å": {"C8": "H112 1.10, Si6 1.86, Si9 1.87, Si26 1.87", "P111": "H113 1.43, Si9 2.27", "H112": "C8 1.10"}, "bader_charges_e": {"C8": -2.2, "P111": -0.1, "H112": 0.03}, "moments_muB": {"cell": 1.0, "P111": 0.78}, "gap_eV": {"r²SCAN+rVV10": 1.8, "HSE06-D3(BJ)": 2.46}, "dipole_e_Å": -0.1}]}, "structures": {"about": "Positions in Å of the reacting groups and the atoms that hold them, with the vacuum along +z. The slab is periodic in its plane, so two bonded atoms may be printed a cell apart. The minima and saddles are r²SCAN+rVV10's.", "the path's start": "Si6 6.23 2.52 13.35; C8 6.13 4.35 13.18; Si9 4.45 5.08 13.39; Si26 7.12 5.05 11.80; P111 3.74 4.44 15.47; H112 4.91 5.05 16.02; H113 2.95 5.60 15.67", "the saddle": "Si6 6.22 2.51 13.32; C8 6.16 4.35 13.25; Si9 4.45 5.06 13.32; Si26 7.14 5.05 11.83; P111 4.49 4.48 15.53; H112 5.97 4.56 14.77; H113 4.44 5.84 15.95", "the path's end": "Si6 6.22 2.53 13.33; C8 6.20 4.39 13.31; Si9 4.46 5.06 13.37; Si26 7.11 5.04 11.80; P111 3.62 4.54 15.41; H112 6.73 4.73 14.21; H113 4.74 5.22 15.97"}, "run_times": ["relaxations with the learned potential PET-MAD and D3(BJ) (113 atoms): 32 s on 8 vCPUs (AMD EPYC).", "search for the step's paths with the learned potential PET-MAD and D3(BJ) (113 atoms): 659 s on 16 vCPUs (AMD EPYC).", "r²SCAN+rVV10 relaxation in our DFT code, with the learned potential PET-MAD choosing the steps (113 atoms): 244 s on 16 vCPUs (AMD EPYC 9755).", "r²SCAN+rVV10 single point in our DFT code, with a search for lower electronic states, 5 runs (113 atoms): 88 to 240 s each on 16 vCPUs (AMD EPYC, Intel Xeon).", "r²SCAN+rVV10 search for saddles and their ends in our DFT code, with the learned potential PET-MAD choosing the steps (113 atoms): 501 s on 16 vCPUs (AMD EPYC).", "rev-vdW-DF2 single point in our DFT code, with a search for lower electronic states (113 atoms): 117 s on 16 vCPUs (Intel Xeon).", "RPBE single point in our DFT code, with a search for lower electronic states (113 atoms): 100 s on 16 vCPUs (Intel Xeon).", "HSE06-D3(BJ) single point in our DFT code, with a search for lower electronic states (113 atoms): 256 s on 16 vCPUs (AMD EPYC).", "ωB97M-V single point in our DFT code, with a search for lower electronic states (113 atoms): 983 s on 16 vCPUs (AMD EPYC).", "rev-vdW-DF2 single points on 2 structures in our DFT code, with a search for lower electronic states (113 atoms): 137 s on 16 vCPUs (AMD EPYC).", "RPBE single points on 2 structures in our DFT code, with a search for lower electronic states (113 atoms): 124 s on 16 vCPUs (AMD EPYC).", "HSE06-D3(BJ) single points on 2 structures in our DFT code, with a search for lower electronic states (113 atoms): 469 s on 16 vCPUs (AMD EPYC).", "ωB97M-V single points on 2 structures in our DFT code, with a search for lower electronic states (113 atoms): 2,336 s on 16 vCPUs (AMD EPYC).", "r²SCAN+rVV10 single points on 2 structures in our DFT code, with a search for lower electronic states (113 atoms): 622 s on 16 vCPUs (Intel Xeon).", "r²SCAN+rVV10 force constants by finite differences in our DFT code, 3 runs (113 atoms): 793 to 1,318 s each on 16 vCPUs (Intel Xeon).", "single points of a molecule or a capped cluster in HSE06-D3(BJ), ωB97M-V, r²SCAN+rVV10, in a triple-zeta basis, in our DFT code, 3 runs (15 atoms): 17 to 31 s each on 8 vCPUs (Intel Xeon).", "CCSD(T) of a molecule or a capped cluster in a triple-zeta basis, with MP2 in a quadruple-zeta one, in our DFT code, 3 runs (15 atoms): 164 to 265 s each on 8 vCPUs (AMD EPYC, Intel Xeon)."]}